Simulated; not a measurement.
{"formula": "Y6CTe5", "space_group": "C2/m", "property": "band gap", "method": {"name": "HSE06, without phonons or spin–orbit coupling", "program": "dft", "known_error": "In our tests HSE06 closed several narrow gaps, of up to 0.3 eV, and an optical one of 0.75 eV. A zero can also be false where the real crystal has a lower symmetry."}, "notes": ["The calculation keeps the crystal's symmetry, so it could miss a gap that needs orbitals or charges to order, or atoms to pair."], "values": {"band_gap_eV": 0.0, "band_gap_with_spin_orbit_eV": null}, "structure": {"cell": {"a": 7.402, "b": 12.738, "c": 7.282, "beta": 109.48}, "sites": [["Y", "4i", 0.2045, 0, 0.7757], ["Y", "8j", 0.2097, 0.1406, 0.2115], ["C", "2a", 0, 0, 0], ["Te", "2d", 0, 0.5, 0.5], ["Te", "4g", 0, 0.336, 0], ["Te", "4h", 0, 0.18, 0.5]], "relaxed_in": "r²SCAN+rVV10", "starting_structure": "a calculated one from the Alexandria database"}, "ground_state": {"method": "r²SCAN+rVV10", "program": "dft", "energy_above_hull_meV_per_atom": 0, "band_gap_eV": 0.0, "band_gap_with_spin_orbit_eV": 0.0, "magnetic_order": "none"}, "notes_on_the_results": {"notes": ["HSE06 with spin–orbit coupling wasn't run, since so plain a metal would have no gap with it either."]}, "run_times": {"this_property": ["HSE06 single point with band energies (12 atoms, 60 k-points, bands at 9 k-points): 49 s on 16 vCPUs (AMD EPYC)."]}}